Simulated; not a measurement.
{"title": "Diffusion of Ga through TiAl₃, by Al vacancies", "series": ["Ga in intermetallic compounds, on a host atom's site", "Guests in TiAl₃, on the Al site"], "method": "Plane-wave PAW DFT in our DFT code, in a neutral periodic cell of the ideal crystal, of fixed size, at 0 K, with no zero-point energy or spin–orbit coupling. The learned potential PET-MAD-S 1.6 proposed starting structures, and gives none of the values. r²SCAN relaxed them with quicker settings: a 2×2×2 k-mesh, a smearing of 0.2 eV, coarser grids, larger cores for a host's late metals, and plane waves that fade out around 390 eV. r²SCAN's energies are single points at those structures, on a 6×6×5 mesh (interpolated from a coarser one) with that cutoff at 390 eV and a search for lower electronic and magnetic states, and are extrapolated from a smearing of 0.1 eV to none. PBEsol, RPBE and optB86b-vdW gave single points on the coarse mesh, with spin only where r²SCAN has moments and with those structures stretched to each one's own lattice, and take r²SCAN's correction for the mesh.", "search": "The potential found 20 forms and tried 63 paths between them. r²SCAN then made 15 relaxations, screened the saddles that could matter by single points, and made 9 climbing-image elastic bands, from bent starts. No saddle's vibrations were calculated. The search allows one vacancy, within 5.2 Å of the guest, and at most one host atom on a wrong site, so it leaves out clusters of vacancies. This is diffusion through the perfect lattice, while in a real film grain boundaries are often much faster.", "definitions": "The migration barrier is the highest saddle of the lowest path found on which the guest can travel without end, over the defect's lowest form. The pair has to travel as a whole, so the vacancy must also get round the guest, or leave it and come back. A binding energy is positive where the two attract. The activation energies are the highest saddle over the lone guest on its site, with and without the cost of making the vacancy, and hold at low temperature while few guests are paired. But where a vacancy costs less than the binding energy, most guests on these sites are paired in equilibrium, so the one with equilibrium vacancies counts from the pair, and equals the migration barrier. Clusters aren't allowed for. A guest that prefers another sort of site has to pay that difference too. A removed host atom goes to a reservoir at either of two limits. Each is where the host meets that pure element (hexagonal close-packed Ti; face-centred cubic Al) or, if that comes first, where the other element's vacancies cost nothing. Each method has its own limits, which are named as in r²SCAN. These are outer bounds, which ignore antisites, the host's other compounds and any that the guest would form. A relaxation volume is by how much the defect would swell the crystal at a fixed shape (which the bulk modulus also assumes), and directions are on the conventional cell's three axes.", "known_errors": "Against measurements, the main method's activation energies with equilibrium vacancies, taken at a pure element's chemical potential or midway between the two and not at these records' narrower limits, were 51% off on average (2.25 eV, and at worst 101% too high, for Mo in MoSi₂) for 10 cases in TiC, ZrC, NbC, NiAl, MoSi₂, TiSi₂, CoSi₂ and TiN, and 9 were too high. That misses our mark for the values. The other functionals erred alike. The cell's size and the search's limits explain a part. The rest, which wasn't tested, is probably that real samples are off stoichiometry, and diffuse by clusters of defects or along boundaries. So diffusion in a real film may be many decades faster. The barrier wasn't checked apart from the other terms. In tests, a final mesh 1.6 times as dense moved 9 barriers by 0.01 eV on average (0.4% of their size, and 0.03 eV at most), and 21 vacancies' formation energies by 0.03 eV on average (1.4% of their size, and 0.13 eV at most). Cells of twice the size moved 14 barriers by 0.09 eV on average (3.0% of their size, and 0.39 eV at most), and 12 vacancies' formation energies by 0.07 eV on average (2.3% of their size, and 0.29 eV at most). VASP in our DFT code's place moved 7 barriers by 0.01 eV on average (0.3% of their size, and 0.02 eV at most), and 4 vacancies' formation energies by 0.01 eV on average (0.3% of their size, and 0.02 eV at most). The search can miss a lower path or form. Of 53 routes that a test searched again, twice as hard and with other potentials, 4 ended with a saddle or a resting form over 0.1 eV lower, and 2 with one that much higher, by up to 23% of the barrier. Binding energies are less sure in proportion. The denser mesh moved 7 of them by 0.03 eV on average (9% of their size, and 0.06 eV at most), and the larger cells moved 10 by 0.04 eV (10%, and 0.14 eV at most).", "doubts": ["Some of these results are doubtful; see the notes after them."], "host": {"name": "TiAl₃", "structure": "TiAl₃ type", "space_group": "I4/mmm (139)", "r²SCAN lattice constants, Å": [3.825, 3.825, 8.56], "r²SCAN bulk modulus, GPa": 115, "supercell": "108 sites, at least 11.48 Å from their images", "formation energy, eV per atom": {"r²SCAN": -0.44, "PBEsol": -0.4, "RPBE": -0.39, "optB86b-vdW": -0.4}, "r²SCAN mean Bader charges, e": {"Ti": 0.9, "Al": -0.3}, "r²SCAN chemical potentials, in eV from the pure elements'": {"Ti-rich": {"Ti": 0.0, "Al": -0.58}, "Al-rich": {"Ti": -1.74, "Al": 0.0}}}, "values": {"vacancy's formation energy, eV": {"against pure Al": {"r²SCAN": 2.55, "PBEsol": 2.56, "RPBE": 2.28, "optB86b-vdW": 2.44}, "Ti-rich": {"r²SCAN": 1.97, "PBEsol": 2.02, "RPBE": 1.76, "optB86b-vdW": 1.9}, "Al-rich": {"r²SCAN": 2.55, "PBEsol": 2.56, "RPBE": 2.28, "optB86b-vdW": 2.44}}, "activation energy with equilibrium vacancies, eV": {"Ti-rich": {"r²SCAN": 2.95, "PBEsol": 2.81, "RPBE": 2.6, "optB86b-vdW": 2.67}, "Al-rich": {"r²SCAN": 3.54, "PBEsol": 3.35, "RPBE": 3.12, "optB86b-vdW": 3.2}}, "binding energy of the lowest pair, eV": {"r²SCAN": 0.04, "PBEsol": 0.03, "RPBE": 0.02, "optB86b-vdW": 0.01}, "activation energy at a fixed concentration of vacancies, eV": {"r²SCAN": 0.99, "PBEsol": 0.8, "RPBE": 0.84, "optB86b-vdW": 0.77}, "the path's highest hop that moves the guest": {"in which": "the guest moves 2.65 Å", "its top over the lowest pair, eV": {"r²SCAN": 0.87, "PBEsol": 0.72, "RPBE": 0.69, "optB86b-vdW": 0.65}}, "directions": "That barrier is for travel within the (0 0 1) plane or any equivalent. A vacancy that goes further than 5.2 Å from the guest wasn't tried, and might open more directions at that barrier.", "migration barrier in all three dimensions (an upper bound), eV": {"r²SCAN": 1.35, "PBEsol": 1.18, "RPBE": 1.14, "optB86b-vdW": 1.1}, "agreement": "r²SCAN, PBEsol, RPBE and optB86b-vdW put the migration barrier from 0.78 to 1.03 eV, a spread of 24% of r²SCAN's value."}, "the lowest form, in r²SCAN": {"form": "The guest is on a site of Al, 0.05 Å from its centre. Empty site: Al (2.8 Å from the guest).", "guest's nearest atoms' distances, Å": {"Al": [2.68, 2.68, 2.71, 2.71, 2.85, 2.89, 2.9], "Ti": [2.84, 2.84, 2.89, 2.91]}, "guest's Bader charge, e": -1.26, "guest's Bader volume, Å³": 22.4, "guest's moment, μB": 0.0, "relaxation volume, Å³": -2.9, "atoms around the guest (x y z from it, Å)": "Al 1.89 1.89 -0.02; Al -1.89 1.90 -0.02; Al 1.91 -1.92 -0.04; Al -1.91 -1.93 -0.04; Ti 1.92 -0.03 2.09; Ti -1.91 -0.03 2.09; Al 0.00 -1.91 2.11; Ti 0.00 1.90 -2.18; Al -1.91 -0.01 -2.17; Al 1.91 -0.01 -2.17; Ti 0.00 -1.92 -2.18"}, "the highest saddle, in r²SCAN": {"on a hop in which": "an atom of Al moves 2.65 Å", "that atom's nearest atoms' distances, Å": {"Ti": [2.62, 2.63], "Al": [2.63, 2.65, 2.92, 2.94, 2.94], "Ga": [2.94]}, "guest's nearest atoms' distances, Å": {"Al": [2.67, 2.7, 2.76, 2.81, 2.91, 2.93, 2.94, 2.95], "Ti": [2.83, 2.86, 2.9, 2.91]}, "guest's Bader charge, e": -1.12, "guest's Bader volume, Å³": 21.2, "guest's moment, μB": 0.0, "relaxation volume, Å³": -1.9, "atoms around the guest (x y z from it, Å)": "Al -1.89 -1.88 0.00; Al 1.96 1.85 -0.01; Al 1.96 -1.94 0.00; Al 0.05 1.86 2.10; Ti 0.06 1.85 -2.14; Ti -1.81 -0.08 2.21; Ti 0.06 -1.95 -2.15; Al 0.08 -1.98 2.13; Ti 1.97 -0.05 2.13; Al 1.98 -0.05 -2.16; Al -2.79 0.93 -0.01; Al -1.86 -0.05 -2.29"}, "path": {"about": "Energies here are r²SCAN's with the quicker settings, over form A, which is the lowest with the final ones. These hops can be repeated without end, and each round advances the guest by 1.91 Å along [0 1 0] on average.", "forms": {"A": {"energy, eV": 0.0, "form": "The guest is on a site of Al, 0.05 Å from its centre. Empty site: Al (2.8 Å from the guest)."}, "B": {"energy, eV": 0.33, "form": "The guest is on a site of Al, 0.03 Å from its centre. Empty site: Al (2.7 Å from the guest)."}, "C": {"energy, eV": 0.42, "form": "The guest is on a site of Al, 0.02 Å from its centre. Empty site: Al (3.8 Å from the guest)."}}, "hops": [{"from": "B", "to": "C", "in which": "an atom of Al moves 2.65 Å", "top, eV": 1.06}, {"from": "C", "to": "B", "in which": "an atom of Al moves 2.65 Å", "top, eV": 1.06}, {"from": "B", "to": "B", "in which": "the guest moves 2.65 Å", "top, eV": 0.91}]}, "notes_on_the_results": {"doubts": ["A host atom's hop limits the path, and atoms can take wrong sites well under its top. Cycles with two host atoms on wrong sites weren't tried, so the barrier is an upper bound."]}, "run_times": ["r²SCAN relaxation of the perfect supercell, in our DFT code (108 atoms): 36 s on 16 vCPUs (AMD EPYC).", "r²SCAN single points at the full cutoff, on the fine mesh with a search for lower electronic states, and on the coarse mesh, in our DFT code, 10 runs (107 to 108 atoms): 503 to 2,806 s each on 16 vCPUs (AMD EPYC, Intel Xeon).", "single points in PBEsol, RPBE, optB86b-vdW, in our DFT code, 4 runs (107 to 108 atoms): 55 to 1,390 s each on 8 vCPUs (AMD EPYC, Intel Xeon).", "relaxations of a reference crystal or molecule in each functional, in our DFT code, 8 runs (1 to 8 atoms): 5 to 217 s each on 8 vCPUs (AMD EPYC, Intel Xeon).", "a search for forms and paths with the learned potential PET-MAD-S 1.6, which only proposes structures (107 atoms): 743 s on 8 vCPUs (AMD EPYC).", "a stretch of the search for the lowest path, which is many r²SCAN relaxations and elastic bands, in our DFT code (107 atoms): 1,327 s on 16 vCPUs (AMD EPYC).", "a search for single sites' forms with the learned potential PET-MAD-S 1.6, which only proposes structures, 2 runs (107 to 108 atoms): 88 to 367 s each on 4 vCPUs (Intel Xeon).", "r²SCAN relaxations of one site, in our DFT code, 2 runs (107 to 108 atoms): 139 to 198 s each on 8 vCPUs (AMD EPYC, Intel Xeon)."]}